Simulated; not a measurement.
{"formula": "PbGaNpCl6", "space_group": "P-31c", "property": "magnetic ordering temperature, exchange couplings and magnons", "method": {"name": "r²SCAN+U (U = 1 eV on Np) fit to collinear orders' energies, with a classical Monte Carlo", "program": "The DFT code and UppASD 6.0.2", "known_error": "Our tests had too few crystals with such spins to give its error."}, "notes": ["These values belong to the calculated collinear order, which may well not be the real one, and another order would have others.", "The couplings are from the energies of collinear orders, with the relaxed crystal held. 9 runs were made, in cells of up to 36 atoms. The k-meshes have 8 to 32 points.", "The remaining notes are on the crystal's structure and ground state.", "The ground state's moments on neptunium are the spins alone, without the orbital moments that spin–orbit coupling brings. The real moments on neptunium, and their order, may be quite different, or they may vanish.", "With spin–orbit coupling a gap in r²SCAN+U is usually too narrow, so it needn't be nearer the real one than the gap without.", "r²SCAN+U can choose the wrong magnetic order, or give one to a crystal that really has none."], "caution": "Some of these results are doubtful; see the notes after them.", "values": {"curie_temperature_K": null}, "structure": {"cell": {"a": 7.328, "c": 12.612}, "sites": [["Pb", "2c", "1/3", "2/3", 0.25], ["Ga", "2b", 0, 0, 0], ["Np", "2d", "2/3", "1/3", 0.25], ["Cl", "12i", 0.0148, 0.3618, 0.6269]], "relaxed_in": "r²SCAN+U (U = 1 eV on Np)", "starting_structure": "a calculated one from the Alexandria database"}, "ground_state": {"method": "r²SCAN+U", "program": "dft", "energy_above_hull_meV_per_atom": 106, "magnetic_order": "ferromagnetic", "kind_of_order_is_decided_in_this_method": false}, "notes_on_the_results": {"notes": ["The fit is too poor for any of the figures below to be given as a value. Such a misfit comes from couplings of more than two spins, from orbitals that are filled differently in different orders, or from longer couplings than could be fitted.", "They are fitted to E = −Σ J e·e over pairs of unit vectors, so a positive J favours parallel spins. There are 2 couplings, out to 7.6 Å, which take in those of longer bonds. Of the couplings, 1 is too small to tell from none, and taken as none. The fit misses the energies by 0.01 meV per spin, where those energies span 0.07 meV per spin. The spins are Np 4.0 μB, by the orders' net moments. Spin–orbit coupling is left out, and the functional describes the f moments of Np badly, so what follows may be far from the truth.", "No coupling reaches 0.01 meV, so its spins are as good as free, and there are no values.", "The remaining notes are on the crystal's structure and ground state.", "The magnetic order is undecided, since the lowest states are too close to rank with confidence. The spins lie 7.3 Å or more apart and hardly couple, so they would be paramagnetic at all but the lowest temperatures.", "The gap depends on the order: in r²SCAN+U and on the same k-points, another state, with opposed spins and no net moment, has a gap that is 0.07 eV wider."]}, "run_times": {"this_property": ["r²SCAN+U single point, 2 runs (18 atoms, 32 k-points, spin-polarised): 89 s to 1.7 min each on 4 vCPUs (Intel Xeon).", "r²SCAN+U single point, 7 runs (36 atoms, spin-polarised): from 28 s to 1.8 min (both of those: 8 k-points) on 16 vCPUs (Intel Xeon), summing to 7.0 min.", "Together these used 2.1 vCPU-hours."]}}